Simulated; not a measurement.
{"series": "Core levels after a step on amorphous SiO₂ with 4.1 OH per nm²: first a precursor of Si binds at O–H and loses I as HI; and in this step the grafted group loses I as HI to another O–H", "what_changes": "the rest of the precursor", "about": "These values are gathered from the members' own records, and the series may have further members that aren't given here. A pair of members is compared in the methods that have both. The methods disagree on it if two put it in opposite orders, each by more than any stated margin, and it's otherwise too close to tell if one is within that margin. Signs are counted likewise. A percentage is null where the mean size is within the margin. Agreement between methods doesn't show that they're right.", "quantities": [{"quantity": "Si 2p3/2 binding energy from the clean face's vacuum level, in eV", "methods_and_checks": ["Plane-wave PAW DFT in VASP 6.6.1, as the difference of total energies with and without a core hole, corrected on a surface for the hole's periodic images. Each functional takes the same structure, which r²SCAN+rVV10 in our DFT code relaxed, mostly from a learned potential's proposal. Each element's binding energies are tied to one measured line, so the functionals' agreement on their size shows little, and it's their changes between members that test them. The runs have a frozen core, and on our test molecules r²SCAN's 2p shifts of Al, Si, P and S were on average 6 to 7% larger than all-electron PySCF's, by up to 0.6 eV, and some metals' were off by as large a share or more. A small shift whose initial- and final-state parts nearly cancel can be off by a larger one. A member with unlike atoms of an element gives the sort that its note names. Unless the quantity names an element, that atom can be of another element from one member to the next, as the one that binds comes first. Outside metals each face has its own zero, its vacuum level, so a change of binding energy between faces includes that of their potentials, and spectra wouldn't show it as it stands. Members can differ in their site and coverage, and their own records have the known errors."], "members": [{"member": "SiH₂I₂", "note": "2p3/2 of Si in SiH2, bonded to 2 H, and to 2 O of the surface; its sort is unchecked against measurements", "r²SCAN": 108.22, "HSE06": 108.26, "PBEsol": 108.06}, {"member": "SiI₄", "note": "2p3/2 of Si in I2Si, bonded to 2 I, and to 2 O of the surface; its sort is unchecked against measurements", "r²SCAN": 108.86, "HSE06": 108.95, "PBEsol": 108.68}], "agreement": {"margin": 0.1, "all methods": {"on_each_member's_sign": {"agree": 2, "disagree": 0}, "on_each_pair's_order": {"agree": 1, "disagree": 0}}, "HSE06 against r²SCAN": {"on_each_member's_sign": {"agree": 2, "disagree": 0}, "on_each_pair's_order": {"agree": 1, "disagree": 0}, "mean_difference": 0.065, "mean_absolute_difference_as_percent_of_the_mean_size": 0.1, "mean_absolute_difference_in_changes_between_members_as_percent_of_their_mean_size": 7.8}, "PBEsol against r²SCAN": {"on_each_member's_sign": {"agree": 2, "disagree": 0}, "on_each_pair's_order": {"agree": 1, "disagree": 0}, "mean_difference": -0.17, "mean_absolute_difference_as_percent_of_the_mean_size": 0.2, "mean_absolute_difference_in_changes_between_members_as_percent_of_their_mean_size": 3.1}}}, {"quantity": "shift from the substrate's own line, of a surface atom that the species has changed, in eV", "methods_and_checks": ["Plane-wave PAW DFT in VASP 6.6.1, as the difference of total energies with and without a core hole, corrected on a surface for the hole's periodic images. Each functional takes the same structure, which r²SCAN+rVV10 in our DFT code relaxed, mostly from a learned potential's proposal. Each element's binding energies are tied to one measured line, so the functionals' agreement on their size shows little, and it's their changes between members that test them. The runs have a frozen core, and on our test molecules r²SCAN's 2p shifts of Al, Si, P and S were on average 6 to 7% larger than all-electron PySCF's, by up to 0.6 eV, and some metals' were off by as large a share or more. A small shift whose initial- and final-state parts nearly cancel can be off by a larger one. A member with unlike atoms of an element gives the sort that its note names. Unless the quantity names an element, that atom can be of another element from one member to the next, as the one that binds comes first. Outside metals each face has its own zero, its vacuum level, so a change of binding energy between faces includes that of their potentials, and spectra wouldn't show it as it stands. Members can differ in their site and coverage, and their own records have the known errors."], "members": [{"member": "SiH₂I₂", "note": "1s of surface O bonded to Si, and to Si of the species; its sort is unchecked against measurements", "r²SCAN": 0.15, "HSE06": 0.16, "PBEsol": 0.18}, {"member": "SiI₄", "note": "1s of surface O bonded to Si, and to Si of the species; its sort is unchecked against measurements", "r²SCAN": 0.05, "HSE06": 0.08, "PBEsol": 0.07}], "agreement": {"margin": 0.1, "all methods": {"on_each_member's_sign": {"agree": 1, "disagree": 0, "too_close_to_tell": 1}, "on_each_pair's_order": {"agree": 0, "disagree": 0, "too_close_to_tell": 1}}, "HSE06 against r²SCAN": {"on_each_member's_sign": {"agree": 1, "disagree": 0, "too_close_to_tell": 1}, "on_each_pair's_order": {"agree": 0, "disagree": 0, "too_close_to_tell": 1}, "mean_difference": 0.02, "mean_absolute_difference_as_percent_of_the_mean_size": null, "mean_absolute_difference_in_changes_between_members_as_percent_of_their_mean_size": null}, "PBEsol against r²SCAN": {"on_each_member's_sign": {"agree": 1, "disagree": 0, "too_close_to_tell": 1}, "on_each_pair's_order": {"agree": 0, "disagree": 0, "too_close_to_tell": 1}, "mean_difference": 0.025, "mean_absolute_difference_as_percent_of_the_mean_size": null, "mean_absolute_difference_in_changes_between_members_as_percent_of_their_mean_size": null}}}]}